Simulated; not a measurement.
{"formula": "Ta2FeNiSn2", "space_group": "I-42d", "property": "band gap under pressure", "method": {"name": "r²SCAN, from cells of slightly less and more volume with the shape and atoms relaxed, at 0 K", "program": "dft", "known_error": "In our tests of r²SCAN on nine mostly stiff crystals without moments, the gap's dE/d ln V was on average 1.0 eV from the measured one and its dE/dP 7 meV per GPa, though a soft crystal's error per GPa can be many times that."}, "notes": ["The slopes leave out spin–orbit coupling, which can change them.", "The remaining notes are on the crystal's structure and ground state.", "In an intermetallic compound, boride, carbide or silicide of a transition metal, the gap in r²SCAN can be too wide as well as too narrow."], "caution": "Some of these results are doubtful; see the notes after them.", "structure": {"cell": {"a": 5.945, "c": 11.874}, "sites": [["Ta", "8d", 0.2392, 0.25, 0.125], ["Fe", "4a", 0, 0, 0], ["Ni", "4b", 0, 0, 0.5], ["Sn", "8d", 0.7466, 0.25, 0.125]], "relaxed_in": "r²SCAN", "starting_structure": "a calculated one from the Open Quantum Materials Database"}, "values": {"gap_slope_with_pressure_meV_per_GPa": 2.4, "gap_slope_with_log_volume_eV": -0.42, "least_direct_gap_slope_with_log_volume_eV": -0.47, "hydrostatic_bulk_modulus_GPa": 174}, "ground_state": {"method": "r²SCAN", "program": "dft", "energy_above_hull_meV_per_atom": 0, "band_gap_eV": 0.63, "band_gap_with_spin_orbit_eV": 0.62, "magnetic_order": "none"}, "notes_on_the_results": {"notes": ["With 2% less and more volume (steps of 0.02 in ln V), and the shape and atoms relaxed, the pressure changes by +3.63 and −3.32 GPa, which is a bulk modulus of 174 GPa. Each 1% of volume changes a by 0.33% and c by 0.33%.", "The r²SCAN gap changes by +8 meV when squeezed and by −9 meV when stretched, so dE/d ln V is −0.42 eV and dE/dP is 2.4 meV per GPa.", "The least direct gap changes by +10 meV when squeezed and by −9 meV when stretched, so its dE/d ln V is −0.47 eV and its dE/dP is 2.7 meV per GPa.", "A slope of under 1 eV in the volume is within the method's error, so even its sign is unsure."]}, "run_times": {"this_property": ["r²SCAN relaxation in a fixed cell, 5 runs (12 atoms, 200 k-points): from 10 s (1 step) to 15 s (4 steps) on 16 vCPUs (AMD EPYC), summing to 61 s.", "r²SCAN single point with band energies, 3 runs (12 atoms, 147 k-points, bands at 39 k-points): 24 to 25 s each on 4 vCPUs (AMD EPYC), summing to 73 s.", "Together these used 21 vCPU-minutes."]}}